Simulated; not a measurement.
{"formula": "SrSnSi", "space_group": "C2/m", "property": "band gap", "method": {"name": "HSE06, without phonons or spin–orbit coupling, but for the values that name the coupling", "program": "dft", "known_error": "In our tests HSE06 closed several narrow gaps, of up to 0.3 eV, and an optical one of 0.75 eV. A zero can also be false where the real crystal has a lower symmetry."}, "structure": {"cell": {"a": 12.138, "b": 4.201, "c": 6.866, "beta": 97.96}, "sites": [["Sr", "4i", 0.1733, 0, 0.2094], ["Sn", "4i", 0.0947, 0, 0.6646], ["Si", "4i", 0.4299, 0, 0.1062]], "relaxed_in": "r²SCAN", "starting_structure": "a calculated one from the Alexandria database"}, "values": {"band_gap_eV": 0.0, "band_gap_with_spin_orbit_eV": 0.0}, "ground_state": {"method": "r²SCAN", "program": "dft", "energy_above_hull_meV_per_atom": 56, "band_gap_eV": 0.0, "band_gap_with_spin_orbit_eV": 0.0, "magnetic_order": "none"}, "notes_on_the_results": {"notes": ["The valence and conduction bands overlap, by at least 0.32 eV.", "When HSE06 is made self-consistent with spin–orbit coupling, any gap is still under 0.05 eV."]}, "run_times": {"this_property": ["HSE06 single point with band energies (6 atoms, 96 k-points, bands at 5 k-points): 15 s on 16 vCPUs (AMD EPYC).", "HSE06+SOC single point with band energies (6 atoms, 96 k-points, bands at 3 k-points): 1.9 min on 16 vCPUs (AMD EPYC).", "Together these used 34 vCPU-minutes."]}}